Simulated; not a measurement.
{"formula": "Ag3VSe3S", "space_group": "R3m", "property": "surface energy and band edges", "of": {"face": "(1 0 -1 1)", "terminations": ["half a plane of Ag, with Se at 1.57 Å beneath it as cut", "half a plane of Ag, with 2 Se at 1.64 Å beneath it as cut"]}, "method": {"name": "r²SCAN+rVV10 on a slab, with HSE06 for the band edges that are marked so", "program": "dft", "known_error": "In our tests on ten faces, ionisation energies were on average 0.4 eV off in HSE06 and 0.8 in r²SCAN, and up to 1.1 and 1.7 too low (MgO), and seven faces' affinities 0.3 and 0.4 eV off on average, and up to 0.9 and 1.2; the surface energy is untested."}, "notes": ["The band edges are the crystal's own, and leave out the face's states in the gap, which either side may hold.", "The cut leaves half of one plane on each side, and a face that ends in a whole plane can have very different values.", "The cut breaks 4.1 Ag–Se (2.56 to 2.58 Å) and 1.4 Ag–S (2.46 Å) bonds per nm², besides 2.7 Ag–V (3.02 Å) contacts, for the two new faces together.", "The slab's two sides differ, so its energy and stress are their means, and any pair of numbers is in the order of the terminations.", "The slab is bare and stoichiometric. A learned potential (PET-OMat) chose its cut and starting positions, from which r²SCAN+rVV10 relaxed it, with its middle held. A reconstruction may have been missed.", "The remaining notes are on the crystal's structure and ground state.", "r²SCAN+rVV10 puts Cu's and Ag's filled d levels too high, so such a compound's gap is typically 0.6 to 1.1 eV too narrow, and can close."], "caution": "Some of these results are doubtful; see the notes after them.", "structure": {"cell": {"a": 8.378, "c": 10.852}, "sites": [["Ag", "9b", 0.1674, 0.8326, 0], ["V", "3a", 0, 0, 0.1655], ["Se", "9b", 0.1562, 0.8438, 0.2374], ["S", "3a", 0, 0, 0.9614]], "relaxed_in": "r²SCAN+rVV10", "starting_structure": "a calculated one from the Open Quantum Materials Database", "slab": {"atoms": 64, "thickness_A": 24.1, "surface_cell": {"a": 8.38, "b": 8.7, "gamma": 90.0}}}, "values": {"mean_surface_energy_J_per_m2": 0.41, "ionisation_energy_eV": [4.19, 4.47], "electron_affinity_eV": [3.43, 3.71], "ionisation_energy_hse06_eV": [4.45, 4.72], "electron_affinity_hse06_eV": [2.9, 3.17], "empty_surface_states_below_conduction_bottom_eV": 0.34, "mean_tensile_surface_stress_averaged_over_directions_N_per_m": 0.2, "outer_atoms_move_out_from_slab_middle_A": [{"Ag": -0.23}, {"Ag": -0.23}]}, "ground_state": {"method": "r²SCAN+rVV10", "program": "dft", "energy_above_hull_meV_per_atom": 92, "magnetic_order": "none"}, "notes_on_the_results": {"notes": ["Another cut of this face, which the learned potential puts about as low or lower, wasn't calculated to the end or failed a check."]}, "run_times": {"this_property": ["The learned potential PET-OMat, first guess at the structure, which DFT may not use (8 atoms): 7 s on 4 vCPUs (Intel Xeon).", "The learned potential PET-OMat, screening and relaxations of candidate slabs, 3 runs (at most 128 atoms): from 48 s (1 face) to 3.0 min (12 faces) on 16 vCPUs, summing to 4.7 min.", "r²SCAN+rVV10 single point, 19 runs: from 18 s (24 atoms, 9 k-points, cell with vacuum) to 3.3 min (40 atoms, 49 k-points, cell with vacuum) on 16 vCPUs, summing to 26 min.", "r²SCAN+rVV10 single point, 4 runs: from 37 s (8 atoms, 150 k-points) to 73 s (8 atoms, 160 k-points) on 4 vCPUs (Intel Xeon), summing to 3.5 min.", "r²SCAN+rVV10 relaxation in a fixed cell, 8 runs (cell with vacuum): from 28 s (40 atoms, 25 k-points, 5 steps) to 3.5 min (40 atoms, 25 k-points, 9 steps) on 16 vCPUs, summing to 12 min.", "r²SCAN+rVV10 single point with band energies, 3 runs (cell with vacuum): from 36 s (40 atoms, 49 k-points, bands at 7 k-points) to 4.4 min (64 atoms, 16 k-points, bands at 16 k-points) on 16 vCPUs, summing to 6.0 min.", "r²SCAN+rVV10 single point with band energies, 2 runs (8 atoms, bands at 1 k-point): 15 s (80 k-points) and 23 s (108 k-points) on 4 vCPUs (Intel Xeon).", "HSE06 single point with band energies (8 atoms, 80 k-points, bands at 3 k-points): 46 s on 16 vCPUs (AMD EPYC).", "HSE06 single point, 3 runs (cell with vacuum): from 2.6 min to 3.8 min (both of those: 24 atoms, 9 k-points) on 16 vCPUs (Intel Xeon), summing to 9.8 min.", "Together these used 16 vCPU-hours.", "These runs were for 4 cuts of its faces together."]}}